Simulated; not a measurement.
{"film": "amorphous Ga–Zn oxide (Ga:Zn = 5:1)", "defect": "one H in an oxygen vacancy", "method": "Plane-wave PAW DFT in VASP 6.6.1, with the potentials In_d, Ga_d_GW, Zn, O and H, at 450 eV, in a periodic amorphous cell of about 72 metal atoms, made self-consistent at the one k-point (¼, ¼, ¼). Each run begins with a rough one in PBEsol, which in a charged cell gives a BRMIX warning, as it starts from neutral atoms. Every run is a single point at a structure that r²SCAN relaxed in our DFT code, in a cell that a learned potential had quenched. A defect's structure is a minimum from a search about one site. It needn't be the lowest there, nor its charge the stable one. The cell has one defect for about 100 O, and a uniform background cancels any charge. Its O are matched to the perfect film's by the least movement, which also names any vacant site, and a distance from the defect is from the nearest of that site and its H. r²SCAN and LAK are meta-GGAs, and HSE06 is a screened hybrid. A quadrupole coupling, as NMR sees it, is C_Q = eQV_zz/h, where V_zz is the largest principal value in size of the electric field gradient at the nucleus, with the atoms at rest and no spin. η is that tensor's asymmetry, from 0 to 1, and near 1 the sign of C_Q means little. Q is 2.85783 for ²H, −25.58 for ¹⁷O, 772 for ¹¹⁵In, 107 for ⁷¹Ga and 122 for ⁶⁷Zn, in mb (Pyykkö, Mol. Phys. 116, 1328, 2018), the last good to 8%. The cores are frozen, so their polarisation is left out. The atoms described are any H, any hydroxyl's O, the nearest metal to any H on metal and, where electrons are trapped, the nearby metal or pair of metals whose spheres gain most s electrons in r²SCAN. Beside an H, those must also match the metals that hold the electrons in our DFT code. If that leaves no O or no metal, the most changed one is added, which is that within 4 Å whose 1s level the defect moves most, up or down. In, Ga and Zn count as bonded to O within 2.65, 2.35 and 2.5 Å, and to H within 2.45, 2.2 and 2.25, and H to O within 1.3.", "film's_making": "The film is modelled by 8 cubic, periodic and stoichiometric cells of 174 atoms, with no surface and no hydrogen of their own. A learned potential cooled each from a melt, at 10 K/ps from 1,900 to 700 K, at no pressure. r²SCAN relaxed the cells to zero pressure, though a cube keeps a shear stress of about 1 GPa, and aged them: it put a vacancy (neutral, and +2) or a proton at each O, or a hydride beside each metal atom, relaxed, undid that and relaxed again, and kept any form that was over 0.04 eV lower with no O–O or metal–metal bond. A wider search can still find lower ones. A sputtered or ALD film isn't made so, and its structure may differ.", "known_errors": "Against PySCF's r²SCAN with all electrons in 11 small molecules, the gradients at In, Ga and Zn were on average 10 to 12% too small with the usual potentials, and 2 to 4% with semicore ones, which free the next s and p shells. With either they were about 4% too small at O, and 3% too large at H. In four cells of amorphous InGaZnO₄, semicore potentials raised In's by 10%, Ga's by 9% and Zn's by 4%. No value here is corrected for that. In five defects' cells with the usual potentials, a cutoff of 600 eV or four k-points moved an element's in r²SCAN by under 1% on average. No larger cell was tried, and no second code has repeated a film.", "lab_check": "Against seven measured couplings of Zn, Ga and O in crystalline oxides and hydroxides, r²SCAN's median miss was 20%, which misses our bar of 15%, LAK's 20% and HSE06's 18%. r²SCAN's were 20 to 26% too small at three Ga, 43% at the one Zn, and up to 17% too large at three O. With semicore potentials, which we tried afterwards, its median miss was 18%. We found none at In or H, or in a film.", "series": "Quadrupole couplings: single H atoms in oxygen vacancies in amorphous Ga–Zn oxide (Ga:Zn = 5:1)", "cell": {"name": "cell 6, site 142", "atoms_with_no_defect": "Ga60 Zn12 O102", "side_Å": 12.78, "film's_density_g/cm³": 5.2}, "charge": "−1", "hydrogen_is": "H on metal", "metals_about_the_vacant_site_in_the_perfect_film": "Ga3", "atoms_within_4_Å_of_the_defect_or_described_below,_by_their_numbers_in_this_cell,_xyz_in_Å": "the vacant site: -0.57 -0.49 -1.86; H 173: 0.00 0.00 0.00; Ga 15: 0.00 -1.38 -2.37; Ga 8: -1.25 0.55 0.71; Ga 13: -1.20 0.84 -2.32; Ga 4: 0.65 -1.96 0.80; O 82: 2.07 -0.85 0.43; O 115: -1.46 1.90 -0.67; O 127: -0.74 -1.44 1.90; O 123: 0.20 -2.71 -0.87; O 101: -1.32 -2.72 -3.01; O 165: -3.12 0.40 -2.20; O 154: 1.78 -1.46 -2.95; O 139: 1.98 2.00 0.41; O 150: -1.22 1.21 2.48; O 132: -2.93 -0.26 0.67; O 162: -0.62 2.08 -3.56; Ga 9: 3.09 0.56 -0.13; Ga 7: -1.55 -3.81 -1.50; Zn 64: 2.76 -0.41 2.27; O 164: -2.46 -2.97 -0.04; Ga 11: -2.64 -2.03 1.59; O 90: 1.73 0.84 3.19; Ga 26: 1.85 2.35 2.24; O 98: -2.09 -1.13 -5.22; Ga 35: -1.12 -0.34 3.61; Ga 5: -2.69 -2.54 -4.27; Ga 52: -4.07 0.45 -0.56; O 114: 0.49 0.05 -5.56; O 97: 1.85 2.61 -2.27; Ga 40: 1.77 3.51 -0.66", "about_this_form": ["A wider search in r²SCAN has since found a lower form at this site and charge.", "Its H is bonded as at charge +1, and metals nearby trap the two further electrons. Except in Ga-rich films with no In, such forms nearly always lie over their site's form at +1 in HSE06, even with the Fermi level at the conduction edge.", "The film doesn't go back once this defect is undone, so its changes include a lasting rearrangement."], "nuclei": [{"nucleus": "²H of atom 173", "is": "an H on metal", "neighbours_(and_how_many_O_each_metal_has)": "Ga at 1.54 Å (3 O); nearest O at 2.28 and 2.49 Å", "C_Q_MHz": {"r²SCAN": 0.078, "LAK": 0.082, "HSE06": 0.079}, "η": {"r²SCAN": 0.22, "LAK": 0.22, "HSE06": 0.22}}, {"nucleus": "¹⁷O of atom 115", "is": "the most changed O within 4 Å", "neighbours_(and_how_many_O_each_metal_has)": "Ga at 1.84 Å (4 O), Ga at 1.94 Å (3 O), Ga at 1.98 Å (3 O)", "from_the_defect_Å": 2.49, "in_the_perfect_film": "Ga at 1.86 Å (4 O), Ga at 1.90 Å (4 O), Ga at 1.93 Å (4 O)", "moved_from_there_Å": 0.28, "in_the_perfect_film_in_r²SCAN": {"C_Q_MHz": 6.28, "η": 0.33}, "C_Q_MHz": {"r²SCAN": 5.89, "LAK": 5.55, "HSE06": 6.07}, "η": {"r²SCAN": 0.47, "LAK": 0.46, "HSE06": 0.48}}, {"nucleus": "⁷¹Ga of atom 8", "is": "the nearest metal to an H on metal", "neighbours": "O at 1.87, 1.89 and 1.94 Å; H at 1.54 Å; nearest metal Ga at 3.04 Å", "from_the_defect_Å": 1.54, "in_the_perfect_film": "O at 1.83, 1.84, 1.85 and 1.86 Å; nearest metal Ga at 2.92 Å", "moved_from_there_Å": 0.58, "in_the_perfect_film_in_r²SCAN": {"C_Q_MHz": 11.4, "η": 0.09}, "C_Q_MHz": {"r²SCAN": -31.7, "LAK": -31.8, "HSE06": -32.3}, "η": {"r²SCAN": 0.28, "LAK": 0.29, "HSE06": 0.29}}, {"nucleus": "⁷¹Ga of atom 15", "is": "a metal with a share of the trapped electrons", "neighbours": "O at 1.87, 1.99 and 2.01 Å; nearest metal Ga at 2.53 Å", "from_the_defect_Å": 1.18, "in_the_perfect_film": "O at 1.82, 1.87, 1.89 and 1.94 Å; nearest metal Ga at 2.87 Å", "moved_from_there_Å": 0.93, "s_electrons_gained_in_r²SCAN": 0.11, "in_the_perfect_film_in_r²SCAN": {"C_Q_MHz": -23.6, "η": 0.66}, "C_Q_MHz": {"r²SCAN": 29.4, "LAK": 30.2, "HSE06": 30.3}, "η": {"r²SCAN": 0.78, "LAK": 0.82, "HSE06": 0.79}}, {"nucleus": "⁷¹Ga of atom 13", "is": "a metal with a share of the trapped electrons", "neighbours": "O at 1.85, 1.98 and 1.98 Å; nearest metal Ga at 2.53 Å", "from_the_defect_Å": 1.54, "in_the_perfect_film": "O at 1.80, 1.85, 1.90 and 1.93 Å; nearest metal Ga at 3.19 Å", "moved_from_there_Å": 0.39, "s_electrons_gained_in_r²SCAN": 0.09, "in_the_perfect_film_in_r²SCAN": {"C_Q_MHz": -23.6, "η": 0.68}, "C_Q_MHz": {"r²SCAN": 27.4, "LAK": 28.2, "HSE06": 28.1}, "η": {"r²SCAN": 0.64, "LAK": 0.68, "HSE06": 0.67}}], "other_atoms_within_4_Å": {"columns": "the atom (and its neighbours), its distance from the defect in Å, C_Q in MHz in the perfect film in r²SCAN, the same here in r²SCAN, LAK and HSE06, and η here in r²SCAN", "rows": ["Ga 4 (4 O) 2.21 -11.7 -15.9 -16.0 -16.5 0.86", "O 82 (Ga2Zn) 2.28 -5.01 -5.96 -5.71 -6.12 0.92", "O 127 (Ga3) 2.50 4.52 -5.04 -4.83 -5.15 0.95", "O 123 (Ga3Zn, was Ga2Zn) 2.54 4.91 2.54 2.42 2.64 0.46", "O 101 (Ga3) 2.62 4.64 5.20 4.82 5.45 0.47", "O 165 (Ga3) 2.73 6.17 5.94 5.58 6.14 0.27", "O 154 (Ga2Zn) 2.76 -7.02 -5.61 -5.32 -5.83 0.53", "O 139 (Ga3) 2.84 5.48 5.78 5.43 5.96 0.49", "O 150 (Ga3) 3.02 6.12 6.11 5.78 6.29 0.15", "O 132 (Ga3) 3.02 3.94 5.49 5.17 5.69 0.42", "O 162 (Ga3, was Ga2) 3.09 6.36 6.08 5.80 6.23 0.43", "Ga 9 (4 O) 3.14 14.2 15.8 15.8 16.5 0.92", "Ga 7 (5 O) 3.47 7.6 11.7 11.9 12.2 0.71", "Zn 64 (4 O, was 5 O) 3.60 31.5 24.8 25.4 25.2 0.58", "O 164 (Ga3) 3.61 4.38 5.12 4.77 5.33 0.78", "Ga 11 (6 O) 3.70 -19.4 -18.6 -18.9 -19.2 0.07", "O 90 (GaZn2) 3.73 5.02 4.21 3.94 4.31 0.38", "Ga 26 (4 O) 3.73 -16.8 -8.2 -8.2 -8.5 0.95", "O 98 (Ga3) 3.75 4.50 4.48 4.21 4.62 0.71", "Ga 35 (5 O, was 4 O) 3.80 -18.7 17.8 17.9 18.4 0.48", "Ga 5 (4 O) 3.81 -15.4 12.2 12.3 12.8 0.53", "Ga 52 (4 O) 3.85 14.8 -12.7 -12.6 -13.0 0.29", "O 114 (Ga2Zn2) 3.89 4.77 4.54 4.34 4.63 0.70", "O 97 (Ga3) 3.93 6.17 5.98 5.62 6.17 0.83", "Ga 40 (4 O) 3.99 16.5 16.8 16.9 17.5 0.15"]}, "run_times": ["r²SCAN ground state, with core levels and field gradients, in VASP, 2 runs (174 atoms): 408 to 596 s each on 16 vCPUs (AMD EPYC).", "LAK ground state, with core levels and field gradients, in VASP (174 atoms): 632 s on 16 vCPUs (AMD EPYC).", "HSE06 ground state, with core levels and field gradients, in VASP (174 atoms): 3,451 s on 16 vCPUs (Intel Xeon)."]}